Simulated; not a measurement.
{"formula": "TlAgTiF6", "space_group": "P3", "property": "spin–orbit splittings at the band edges", "method": {"name": "r²SCAN with spin–orbit coupling", "program": "dft", "known_error": "In our tests on 11 semiconductors with no atom heavier than tellurium, r²SCAN's split-off energies were typically 5% under the measured ones (in Carrier and Wei, arXiv:cond-mat/0403409), while its gaps are usually too narrow, and its spin splittings have had only one test against measurement (Sakano et al., arXiv:1205.3005)."}, "notes": ["The bands, and so the gap, were made self-consistent with spin–orbit coupling, with no atom moved.", "Coordinates of k are in the reciprocal axes of the conventional cell.", "The remaining notes are on the crystal's structure and ground state.", "r²SCAN puts Cu's and Ag's filled d levels too high, so such a compound's gap is typically 1 to 2 eV too narrow, and can close.", "With spin–orbit coupling a gap in r²SCAN is usually too narrow, so it needn't be nearer the real one than the gap without."], "values": {"r²SCAN_gap_without_the_coupling_eV": 3.39, "r²SCAN_gap_with_the_coupling_eV": 3.26, "valence_top_at": "near k = (0.67, −0.33, 0.21)", "conduction_bottom_at": "A", "valence_spin_splitting_meV": 21, "conduction_spin_splitting_meV": 0, "conduction_spin_splitting_coefficient_α_eV_Å": "under 0.05"}, "structure": {"cell": {"a": 5.771, "c": 5.048}, "sites": [["Tl", "1a", 0, 0, 0], ["Ag", "1b", "1/3", "2/3", 0.4613], ["Ti", "1c", "2/3", "1/3", 0.6073], ["F", "3d", 0.3711, 0.2671, 0.3932], ["F", "3d", 0.4694, 0.0293, 0.8154]], "relaxed_in": "r²SCAN", "starting_structure": "a calculated one from the Alexandria database"}, "ground_state": {"method": "r²SCAN", "program": "dft", "energy_above_hull_meV_per_atom": 26, "magnetic_order": "none"}, "notes_on_the_results": {"notes": ["Without the coupling, the conduction edge at A has three levels within 115 meV. With it, the second pair of levels there lies 111 meV higher than the first, and the third 122 meV higher. The closest fit to one threefold level has a split-off energy of 18 meV. That doesn't count as a value, since unrelated levels can fit so small an energy by chance.", "Without the coupling, the valence edge isn't a threefold level that lies clear of the other bands, so it gets no split-off energy.", "Spins at the valence edge: the band's two branches lie 21 meV apart, with their spins along [0 0 1]. The edge is a valley away from the k-points at which time reversal makes them meet, so it has no linear coefficient.", "Spins at the conduction edge: the band's two branches lie within 1 meV of each other. Near A they have no splitting that is linear in k, or one with a coefficient under 0.05 eV Å. The fit gives about 0.005, which is too small to be resolved here.", "The remaining notes are on the crystal's structure and ground state.", "The crystal's relaxation began in space group P1 with 9 atoms in the primitive cell, and ended within 0.03 Å of the higher symmetry of space group P3."]}, "run_times": {"this_property": ["r²SCAN+SOC single point with band energies (9 atoms, 64 k-points, with a search for the band edges over many further k-points): 14 s on 16 vCPUs (AMD EPYC)."]}}